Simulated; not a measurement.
{"formula": "K6InO4", "space_group": "P6_3mc", "property": "electric field gradients and quadrupole couplings", "method": {"name": "r²SCAN", "program": "dft", "known_error": "In our tests on 74 crystals, 83 quadrupole couplings of various elements lay typically 10% from the measured ones, and within 25% four times in five, though small ones can be far off."}, "notes": ["The gradients are for atoms at rest. Vzz is the tensor's principal value of largest size. A coupling is the size of eQVzz/h, for the isotope's tabulated quadrupole moment Q (Stone, IAEA, INDC(NDS)-0833, 2021). A site's number counts its element's sites in the structure's order.", "Spin–orbit coupling is left out, which can move the gradients at and beside In. In our tests it moved some heavy elements' by next to nothing, and Bi's in Bi₂Se₃ by over half."], "structure": {"cell": {"a": 9.08, "c": 6.563}, "sites": [["K", "6c", 0.1387, 0.8613, 0], ["K", "6c", 0.4604, 0.5396, 0.3306], ["In", "2b", "1/3", "2/3", 0.7359], ["O", "2b", "1/3", "2/3", 0.0555], ["O", "6c", 0.2081, 0.7919, 0.6221]], "relaxed_in": "r²SCAN", "starting_structure": "a calculated one from the Alexandria database"}, "values": {"sites": {"K1": {"Vzz_1e21_V_per_m2": -2.49, "asymmetry": 0.68, "isotope": "39K", "quadrupole_coupling_size_MHz": 3.63, "highest_NQR_line_MHz": 1.95}, "K2": {"Vzz_1e21_V_per_m2": -1.95, "asymmetry": 0.33, "isotope": "39K", "quadrupole_coupling_size_MHz": 2.84, "highest_NQR_line_MHz": 1.44}, "In": {"Vzz_1e21_V_per_m2": -0.56, "asymmetry": 0.0, "Vzz_axis": "along c (towards a neighbouring O)", "isotope": "115In", "quadrupole_coupling_size_MHz": 10.5, "highest_NQR_line_MHz": 1.75}, "O1": {"Vzz_1e21_V_per_m2": 5.22, "asymmetry": 0.0, "isotope": "17O", "quadrupole_coupling_size_MHz": 3.23, "highest_NQR_line_MHz": 0.97}, "O2": {"Vzz_1e21_V_per_m2": 6.74, "asymmetry": 0.29, "isotope": "17O", "quadrupole_coupling_size_MHz": 4.17, "highest_NQR_line_MHz": 1.23}}}, "ground_state": {"method": "r²SCAN", "program": "dft", "energy_above_hull_meV_per_atom": 63, "magnetic_order": "none"}, "notes_on_the_results": {"notes": ["By Löwdin's projections, In's p orbital along the axis of Vzz holds 0.48 electrons, and the two across it 0.49 each on average. These counts move charge from anions to cations, so they compare only between sites with like neighbours, and to about 0.03 electron. In our tests an imbalance of under 0.2 electron followed the gradient poorly.", "At K1, K2, O1 and O2, a coarser mesh of k-points may change the gradient by up to a quarter, or by 0.04 × 10²¹ V/m² where it is small.", "The remaining notes are on the crystal's structure and ground state.", "The ground state's Fermi level lies about 1.4 eV above a gap of about 2.2 eV, with 2 electrons between them for every 22 atoms."]}, "run_times": {"this_property": ["r²SCAN single point with electric field gradients, 2 runs (22 atoms): 14 s (288 k-points) and 23 s (490 k-points) on 16 vCPUs (Intel Xeon).", "r²SCAN single point (22 atoms, 288 k-points): 39 s on 16 vCPUs (Intel Xeon).", "Together these used 20 vCPU-minutes."]}}